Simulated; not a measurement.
{"formula": "ZnSc2F8", "space_group": "C2/m", "property": "infrared spectrum", "method": {"name": "r²SCAN, from the harmonic vibrations at Γ and the Born charges", "program": "dft", "known_error": "In our tests of r²SCAN on 200 measured infrared and Raman lines of 41 crystals, half of the frequencies were within 1.6% and nine in ten within 7%, soft ones worst, but no intensity was compared with a measurement."}, "notes": ["By symmetry, the optical modes are 9Ag + 6Bg, seen in Raman spectra alone; and 6Au + 9Bu, seen in infrared spectra alone.", "Only a few kinds of bond are examined in naming a mode's motion, so it may also stretch others.", "The lines are at their harmonic, transverse frequencies. Stability away from Γ wasn't calculated. Intensities are areas, averaged over directions and for a mole of the formula as it's written. A relative one has the largest as 100, and is null where symmetry forbids the line. Brackets give the direction of the field that is absorbed. Only the main shares of the kinetic energy are given.", "The remaining notes are on the crystal's structure and ground state.", "The gap of a halide in r²SCAN is typically 25 to 35% too narrow, by our tests."], "values": {"infrared_active_lines": 15, "strongest_line_cm-1": 368, "its_intensity_km_per_mol": 904, "total_intensity_km_per_mol": 4142, "highest_polar_longitudinal_frequency_cm-1": 705, "lines": [{"frequency_cm-1": 86, "symmetry": "Ag", "relative_intensity": null, "raman_active": true, "kinetic_energy": "F 99%"}, {"frequency_cm-1": 94, "symmetry": "Bg", "relative_intensity": null, "raman_active": true, "kinetic_energy": "F 100%"}, {"frequency_cm-1": 97, "symmetry": "Au (∥ b)", "relative_intensity": 0, "raman_active": false, "kinetic_energy": "F 94%"}, {"frequency_cm-1": 140, "symmetry": "Au (∥ b)", "relative_intensity": 21, "raman_active": false, "kinetic_energy": "Zn 65%, F 34%"}, {"frequency_cm-1": 142, "symmetry": "Bg", "relative_intensity": null, "raman_active": true, "kinetic_energy": "F 99%"}, {"frequency_cm-1": 163, "symmetry": "Bu (⊥ b)", "relative_intensity": 26, "raman_active": false, "kinetic_energy": "F 73%, Zn 24%"}, {"frequency_cm-1": 199, "symmetry": "Ag", "relative_intensity": null, "raman_active": true, "kinetic_energy": "Sc 82%, F 18%"}, {"frequency_cm-1": 227, "symmetry": "Au (∥ b)", "relative_intensity": 27, "raman_active": false, "kinetic_energy": "F 49%, Sc 42%"}, {"frequency_cm-1": 228, "symmetry": "Bu (⊥ b)", "relative_intensity": 19, "raman_active": false, "kinetic_energy": "F 53%, Zn 41%"}, {"frequency_cm-1": 233, "symmetry": "Bg", "relative_intensity": null, "raman_active": true, "kinetic_energy": "F 97%"}, {"frequency_cm-1": 235, "symmetry": "Bu (⊥ b)", "relative_intensity": 18, "raman_active": false, "kinetic_energy": "Zn 46%, F 45%"}, {"frequency_cm-1": 236, "symmetry": "Ag", "relative_intensity": null, "raman_active": true, "kinetic_energy": "F 94%"}, {"frequency_cm-1": 250, "symmetry": "Au (∥ b)", "relative_intensity": 0, "raman_active": false, "kinetic_energy": "F 98%"}, {"frequency_cm-1": 261, "symmetry": "Bu (⊥ b)", "relative_intensity": 7, "raman_active": false, "kinetic_energy": "F 86%"}, {"frequency_cm-1": 305, "symmetry": "Bg", "relative_intensity": null, "raman_active": true, "kinetic_energy": "F 95%", "motion": "stretches Sc–F"}, {"frequency_cm-1": 310, "symmetry": "Au (∥ b)", "relative_intensity": 3, "raman_active": false, "kinetic_energy": "F 99%"}, {"frequency_cm-1": 310, "symmetry": "Ag", "relative_intensity": null, "raman_active": true, "kinetic_energy": "F 59%, Sc 41%"}, {"frequency_cm-1": 320, "symmetry": "Bu (⊥ b)", "relative_intensity": 30, "raman_active": false, "kinetic_energy": "F 43%, Sc 38%, Zn 19%"}, {"frequency_cm-1": 324, "symmetry": "Ag", "relative_intensity": null, "raman_active": true, "kinetic_energy": "F 76%, Sc 24%"}, {"frequency_cm-1": 356, "symmetry": "Bg", "relative_intensity": null, "raman_active": true, "kinetic_energy": "Sc 75%, F 25%"}, {"frequency_cm-1": 368, "symmetry": "Au (∥ b)", "relative_intensity": 100, "raman_active": false, "kinetic_energy": "F 75%, Sc 24%", "motion": "stretches Sc–F"}, {"frequency_cm-1": 369, "symmetry": "Bu (⊥ b)", "relative_intensity": 26, "raman_active": false, "kinetic_energy": "F 75%, Sc 19%", "motion": "stretches Sc–F"}, {"frequency_cm-1": 383, "symmetry": "Ag", "relative_intensity": null, "raman_active": true, "kinetic_energy": "F 90%", "motion": "stretches Sc–F"}, {"frequency_cm-1": 402, "symmetry": "Bu (⊥ b)", "relative_intensity": 68, "raman_active": false, "kinetic_energy": "Sc 51%, F 47%", "motion": "stretches Sc–F"}, {"frequency_cm-1": 417, "symmetry": "Bg", "relative_intensity": null, "raman_active": true, "kinetic_energy": "F 84%, Sc 16%", "motion": "stretches Sc–F and Zn–F"}, {"frequency_cm-1": 429, "symmetry": "Ag", "relative_intensity": null, "raman_active": true, "kinetic_energy": "F 98%", "motion": "stretches Sc–F and Zn–F"}, {"frequency_cm-1": 468, "symmetry": "Ag", "relative_intensity": null, "raman_active": true, "kinetic_energy": "F 77%, Sc 23%", "motion": "stretches Sc–F"}, {"frequency_cm-1": 483, "symmetry": "Bu (⊥ b)", "relative_intensity": 51, "raman_active": false, "kinetic_energy": "F 90%", "motion": "stretches Sc–F"}, {"frequency_cm-1": 578, "symmetry": "Bu (⊥ b)", "relative_intensity": 62, "raman_active": false, "kinetic_energy": "F 90%", "motion": "stretches Zn–F and Sc–F"}, {"frequency_cm-1": 606, "symmetry": "Ag", "relative_intensity": null, "raman_active": true, "kinetic_energy": "F 89%", "motion": "stretches Sc–F and Zn–F"}]}, "structure": {"cell": {"a": 8.576, "b": 6.507, "c": 4.941, "beta": 104.93}, "sites": [["Zn", "2a", 0, 0, 0], ["Sc", "4i", 0.3203, 0, 0.5704], ["F", "4i", 0.155, 0, 0.7827], ["F", "4i", 0.435, 0, 0.249], ["F", "8j", 0.1481, 0.1958, 0.2894]], "relaxed_in": "r²SCAN", "starting_structure": "a calculated one from the Alexandria database"}, "ground_state": {"method": "r²SCAN", "program": "dft", "energy_above_hull_meV_per_atom": 35, "magnetic_order": "none"}, "notes_on_the_results": {"notes": ["The Born charges, as means over directions and each element's atoms, are 2.45 for Zn, 3.61 for Sc and −1.21 for F. A line's dipole needn't follow from the mean Born charges, since their principal values run from −2.19 to −0.66 for F."]}, "run_times": {"this_property": ["r²SCAN DFPT Γ-point phonons, permittivity and Born charges with their ground state (11 atoms, 75 k-points, further k-points of its own for the field's response): 27 s on 16 vCPUs (Intel Xeon)."]}}